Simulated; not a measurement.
{"material": "Os(0001) on Pd-ended PdCoO₂(0001) (delafossite structure)", "family": "metal films on metallic oxides", "design": {"metal": "Os(0001)", "substrate": "PdCoO2(0001):Pd"}, "interface": "Os(0001) on Pd-ended PdCoO₂(0001) (delafossite structure)", "metal_structure": "hcp", "model": "A clean film on a clean face, at 0 K. It is strained to a common cell with at least six of its atoms to a layer, and never to a smaller one or a multiple of that, even where the two lattices match, so it usually meets the face at many different sites. The work of adhesion is the work to part them, or twice the metal's surface energy if that is less. The contact angle follows from it by the Young–Dupré equation.", "method": "r²SCAN+rVV10 with PAW at 450 eV, in the DFT code. The learned potential PET-MAD searched for the face's reconstruction and the film's placing, and DFT relaxed the lowest that it found, with the ceramic's lower half held and the film's outer layers rigid. There is no dipole correction. Each material's crystal and surface energy, and an insulator's band edges, were calculated once beforehand, and aren't among this design's timed runs.", "check_against_measurements": {"summary": "No measurement of wetting was found for these crystals, so the values are unchecked. On insulating oxides and halides, the same method's changes were 0.73 J/m² off, against 0.84 for predicting none.", "properties": {}}, "warnings": ["This face's ending names its highest atoms, or an ionic crystal's highest cation, which needn't make up its whole outer plane."], "caution": "Some of these results are doubtful; see the notes after them.", "work_of_adhesion_J_per_m2": 5.21, "work_to_part_J_per_m2": 5.21, "work_to_part_before_sides_relax_J_per_m2": 5.36, "work_to_part_by_PET_MAD_J_per_m2": 4.61, "given_back_as_sides_relax_J_per_m2": {"film": 0.09, "ceramic": 0.06}, "contact_angle_degrees": 65, "metal_surface_energy_J_per_m2": 3.64, "ceramic_surface_energy_mean_of_both_faces_J_per_m2": 2.5, "first_layer_above_highest_ceramic_atom_angstrom": 2.26, "first_layer_to_nearest_ceramic_atom": {"Os–Pd": {"least_angstrom": 2.42, "mean_angstrom": 2.56, "film_atoms": 7, "film_atoms_near_the_least": 7, "near_means_within_angstrom": 0.35}, "Os–O": {"least_angstrom": 4.5, "mean_angstrom": 4.53, "film_atoms": 7, "film_atoms_near_the_least": 7, "near_means_within_angstrom": 0.35}, "Os–Co": {"least_angstrom": 5.34, "mean_angstrom": 5.47, "film_atoms": 7, "film_atoms_near_the_least": 7, "near_means_within_angstrom": 0.35}}, "in_the_top_angstrom_of_a_cell_of_the_bare_face": "1 Pd", "area_angstrom2": 48.0, "film_principal_strains": [0.0305, 0.0305], "angle_as_laid_between_film_shortest_in_plane_bond_and_face_shortest_repeat_degrees": 21.8, "k_mesh": [4, 4, 1], "crystals": ["PdCoO₂ is indexed in R-3m, with a = 2.814 Å, c = 17.721 Å, as DFT relaxed it. It started from the Materials Project's entry mp-18919, which PET-MAD relaxed first."], "structure_relaxed_by_PET_MAD": {"cell_angstrom": [[-7.034, 2.437, 0.0], [-5.627, -4.873, 0.0], [0.0, 0.0, 29.573]], "elements": ["Pd", "Pd", "Pd", "Pd", "Pd", "Pd", "Pd", "O", "O", "O", "O", "O", "O", "O", "Co", "Co", "Co", "Co", "Co", "Co", "Co", "O", "O", "O", "O", "O", "O", "O", "Pd", "Pd", "Pd", "Pd", "Pd", "Pd", "Pd", "O", "O", "O", "O", "O", "O", "O", "Co", "Co", "Co", "Co", "Co", "Co", "Co", "O", "O", "O", "O", "O", "O", "O", "Os", "Os", "Os", "Os", "Os", "Os", "Os", "Os", "Os", "Os", "Os", "Os", "Os", "Os", "Os", "Os", "Os", "Os", "Os", "Os", "Os", "Os", "Os", "Os", "Os", "Os", "Os", "Os"], "positions_angstrom": [[-8.383, -3.273, 15.402], [-7.04, -0.717, 15.385], [-5.692, -3.19, 15.381], [-4.218, -0.825, 15.309], [-9.918, -0.852, 15.411], [-1.429, -0.864, 15.395], [-5.54, 1.628, 15.382], [-8.434, -3.251, 13.281], [-7.037, -0.796, 13.273], [-5.636, -3.243, 13.27], [-4.224, -0.812, 13.222], [-9.862, -0.815, 13.285], [-1.411, -0.813, 13.278], [-5.626, 1.626, 13.272], [-9.85, -2.436, 12.323], [-8.449, 0.002, 12.322], [-7.039, -2.431, 12.32], [-5.633, 0.005, 12.306], [-4.227, -2.438, 12.308], [-2.815, 0.002, 12.31], [-7.039, 2.439, 12.324], [-4.219, 0.819, 11.352], [-8.446, -1.62, 11.36], [-7.031, -4.055, 11.358], [-5.635, -1.622, 11.35], [-11.257, -1.632, 11.358], [-2.816, -1.625, 11.353], [-7.046, 0.818, 11.357], [-4.22, 0.812, 9.357], [-8.441, -1.624, 9.357], [-7.034, -4.061, 9.357], [-5.627, -1.624, 9.357], [-11.255, -1.624, 9.357], [-2.814, -1.624, 9.357], [-7.034, 0.812, 9.357], [-4.215, 0.807, 7.378], [-8.435, -1.63, 7.378], [-7.028, -4.067, 7.378], [-5.622, -1.63, 7.378], [-11.249, -1.63, 7.378], [-2.808, -1.63, 7.378], [-7.028, 0.807, 7.378], [-8.434, -3.255, 6.389], [-7.027, -0.819, 6.389], [-5.62, -3.255, 6.389], [-4.214, -0.819, 6.389], [-9.841, -0.819, 6.389], [-1.4, -0.819, 6.389], [-5.62, 1.618, 6.389], [-9.841, -2.443, 5.5], [-8.434, -0.006, 5.5], [-7.027, -2.443, 5.5], [-5.62, -0.006, 5.5], [-4.213, -2.443, 5.5], [-2.807, -0.006, 5.5], [-7.027, 2.43, 5.5], [-16.922, -3.119, 17.734], [-14.292, -2.062, 17.671], [-11.682, -1.057, 17.691], [-14.659, -4.807, 17.663], [-12.15, -3.819, 17.676], [-16.597, -0.325, 17.651], [-19.502, -4.257, 17.67], [-17.927, -4.418, 19.757], [-15.295, -3.35, 19.754], [-12.702, -2.312, 19.759], [-10.064, -1.26, 19.772], [-13.104, -5.123, 19.763], [-17.542, -1.592, 19.756], [-14.937, -0.566, 19.766], [-16.924, -3.125, 21.918], [-14.311, -2.081, 21.918], [-11.698, -1.037, 21.918], [-14.713, -4.866, 21.918], [-12.1, -3.822, 21.918], [-16.522, -0.341, 21.918], [-19.537, -4.17, 21.918], [-17.929, -4.402, 24.073], [-15.316, -3.358, 24.073], [-12.703, -2.313, 24.073], [-10.091, -1.269, 24.073], [-13.105, -5.098, 24.073], [-17.527, -1.617, 24.073], [-14.914, -0.573, 24.073]]}, "structure_relaxed_by_DFT": {"cell_angstrom": [[-7.034, 2.437, 0.0], [-5.627, -4.873, 0.0], [0.0, 0.0, 29.573]], "elements": ["Pd", "Pd", "Pd", "Pd", "Pd", "Pd", "Pd", "O", "O", "O", "O", "O", "O", "O", "Co", "Co", "Co", "Co", "Co", "Co", "Co", "O", "O", "O", "O", "O", "O", "O", "Pd", "Pd", "Pd", "Pd", "Pd", "Pd", "Pd", "O", "O", "O", "O", "O", "O", "O", "Co", "Co", "Co", "Co", "Co", "Co", "Co", "O", "O", "O", "O", "O", "O", "O", "Os", "Os", "Os", "Os", "Os", "Os", "Os", "Os", "Os", "Os", "Os", "Os", "Os", "Os", "Os", "Os", "Os", "Os", "Os", "Os", "Os", "Os", "Os", "Os", "Os", "Os", "Os", "Os"], "positions_angstrom": [[-8.373, -3.272, 15.398], [-7.051, -0.697, 15.386], [-5.701, -3.175, 15.372], [-4.231, -0.814, 15.332], [-9.933, -0.865, 15.416], [-1.441, -0.865, 15.382], [-5.538, 1.633, 15.368], [-8.432, -3.254, 13.287], [-7.037, -0.794, 13.281], [-5.63, -3.245, 13.272], [-4.224, -0.812, 13.229], [-9.866, -0.814, 13.293], [-1.414, -0.808, 13.277], [-5.631, 1.621, 13.272], [-9.85, -2.436, 12.322], [-8.448, 0.002, 12.322], [-7.037, -2.432, 12.319], [-5.63, 0.002, 12.301], [-4.225, -2.435, 12.303], [-2.817, 0.001, 12.305], [-7.038, 2.438, 12.317], [-4.221, 0.82, 11.346], [-8.446, -1.621, 11.358], [-7.032, -4.052, 11.353], [-5.635, -1.624, 11.344], [-11.255, -1.632, 11.353], [-2.815, -1.625, 11.347], [-7.048, 0.816, 11.353], [-4.22, 0.812, 9.357], [-8.441, -1.624, 9.357], [-7.034, -4.061, 9.357], [-5.627, -1.624, 9.357], [-11.255, -1.624, 9.357], [-2.814, -1.624, 9.357], [-7.034, 0.812, 9.357], [-4.215, 0.807, 7.378], [-8.435, -1.63, 7.378], [-7.028, -4.067, 7.378], [-5.622, -1.63, 7.378], [-11.249, -1.63, 7.378], [-2.808, -1.63, 7.378], [-7.028, 0.807, 7.378], [-8.434, -3.255, 6.389], [-7.027, -0.819, 6.389], [-5.62, -3.255, 6.389], [-4.214, -0.819, 6.389], [-9.841, -0.819, 6.389], [-1.4, -0.819, 6.389], [-5.62, 1.618, 6.389], [-9.841, -2.443, 5.5], [-8.434, -0.006, 5.5], [-7.027, -2.443, 5.5], [-5.62, -0.006, 5.5], [-4.213, -2.443, 5.5], [-2.807, -0.006, 5.5], [-7.027, 2.43, 5.5], [-16.911, -3.143, 17.749], [-14.282, -2.099, 17.678], [-11.702, -1.079, 17.692], [-14.666, -4.798, 17.657], [-12.148, -3.819, 17.673], [-16.615, -0.363, 17.638], [-19.478, -4.284, 17.655], [-17.928, -4.435, 19.758], [-15.297, -3.371, 19.762], [-12.702, -2.334, 19.766], [-10.068, -1.291, 19.758], [-13.111, -5.138, 19.752], [-17.539, -1.621, 19.757], [-14.927, -0.581, 19.756], [-16.923, -3.147, 21.861], [-14.31, -2.103, 21.861], [-11.697, -1.058, 21.861], [-14.712, -4.888, 21.861], [-12.099, -3.843, 21.861], [-16.521, -0.362, 21.861], [-19.535, -4.191, 21.861], [-17.928, -4.424, 24.017], [-15.315, -3.379, 24.017], [-12.702, -2.335, 24.017], [-10.089, -1.291, 24.017], [-13.104, -5.12, 24.017], [-17.526, -1.639, 24.017], [-14.913, -0.594, 24.017]]}, "notes_on_the_results": {"known_limit": "The work to part is the strained film's, while the metal's surface energy is the unstrained one. The contact angle, the cap on the work of adhesion and any interface energy therefore mix the two, and may be biased where the strain changes the film's area by over 5%, as it does in this cell. The size of that bias wasn't calculated. There is no Hubbard U, and no spin unless the metal is a magnet, so the oxide's metal ions at the cut face may be poorly described. ", "warnings": ["The ceramic itself would cleave for less than the work of adhesion, at 5.01 J/m²."]}, "run_times": ["search of a film's placings with PET-MAD (84 atoms): 26 s on 16 vCPUs (Intel Xeon).", "r²SCAN+rVV10 relaxation of a slab, 5 runs (28 to 84 atoms): 51 to 271 s each on 16 vCPUs (AMD EPYC, Intel Xeon)."]}